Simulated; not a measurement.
{"molecule": "Rh(O2CH)3", "what": "How tris(formato)rhodium ionises, takes up an electron and breaks into ions, in the gas", "formula": "C3H3O6Rh", "ligands": {"O2CH": "formato"}, "about": "Each species is calculated as one molecule in vacuum, in its lowest form found. Molecules are chosen to fill series, and some have never been made.", "series": ["The ions of M(O2CH)3, in the gas", "The ions of RhX3, in the gas", "The ions of Rh(O2CH)ₙ, in the gas", "Ions by the loss of O2CH from M(O2CH)3, in the gas", "Ions by the loss of X from RhX3, in the gas", "Ions by the loss of O2CH from Rh(O2CH)ₙ, in the gas"], "method": {"program": "PySCF 2.15.1, with density fitting. Our own code converges most of its orbitals, by direct minimisation, moves the atoms, and does some of its sums in a faster order.", "structures": "Relaxed in ωB97X-D3(BJ) and def2-TZVP (def2-SVP on C and H past 12 atoms), with core potentials beyond Kr, and with diffuse s and p functions for an anion. Differences of its forces gave the harmonic vibrations. Hirshfeld's charges and spins rest on spherical, spin-restricted Hartree–Fock atoms in their ground configurations, with fractional fillings.", "search": "A neutral's shapes, conformers and spins were searched with the learned potential OrbMol-v2, and then with DFT. Each ion was relaxed in its likely spins, first in def2-SVP, from the neutral's structure, from forms that the potential proposed and, with up to 8 atoms, from stretched and bent ones. It's the lowest form that any start reached, even if its bonds changed. Other isomers weren't searched for, and may lie lower.", "energies": "Differences of single points on those structures, with all electrons and scalar relativity (X2C), in x2c-TZVPPall with diffuse s, p and d functions (on H, x2c-TZVPall with a diffuse s). Each electronic state is the lowest found in ωB97X-D3(BJ), and the other methods start from it. Open shells are unrestricted, and so is a singlet where that was found to lower it. The main method is ωB97M-V, whose VV10 term is added after convergence, and B2GP-PLYP is a double hybrid. Each species has the spin that is lowest in ωB97M-V, unless all three other functionals put another lower. PBE0, and r²SCAN more so, tend to spread a hole or an extra electron too widely, which makes such ions too stable. An anion counts only if it holds its electron, in ωB97M-V and at its own structure, since the energy of one that doesn't depends on the basis.", "shared_terms": "Every method's value includes the same spin–orbit shift, from two-component X2C with Boettger's screening, in a split-valence basis, with 30% exact and 70% non-collinear Slater exchange, whose spin part is scaled where a transition metal's spin would otherwise change. In tests that scaling itself lowered a state by up to 0.14 eV (2% of an ionisation energy), and which states had it isn't recorded. The shift can also miss much of a degenerate level's lowering, which matters most in small radicals of heavy metals. Adiabatic values and thresholds are for 0 K, with the same unscaled zero-point energies. Vertical ones have none. An affinity is positive where the anion lies below the neutral.", "neutrals_whose_search_was_refined_in_PBE0-D3(BJ)_in_dft": ["O2CH"]}, "checks_against_measurements": ["On 24 measured vertical ionisation energies of transition metals' compounds (d⁰ and d¹⁰ halides and oxides, metallocenes and two carbonyls), ωB97M-V is off by a mean of 0.22 eV (2.3%), which passes the limit of 5% that was set beforehand, as do its trends. It had no case like this one, so this counts as unchecked.", "On 23 measured adiabatic ionisation energies of transition metals' compounds (small oxides, carbonyls, Cp compounds and three monofluorides), ωB97M-V is off by a mean of 0.22 eV (2.9%), which passes the limit of 5% that was set beforehand, as do its trends. It had no case like this one, so this counts as unchecked.", "On 36 measured adiabatic electron affinities of transition metals' compounds (mostly oxides and carbonyls, with only two halides), ωB97M-V is off by a mean of 0.20 eV (9.8%), which passes the limit of 12% that was set beforehand, as do its trends. It had no case like this one, so this counts as unchecked.", "On 14 measured vertical detachment energies (two thirds of them of metal halides' closed-shell anions), ωB97M-V is off by a mean of 0.13 eV (2.7%), but that is too few to judge. It gave no value for 1 more. Its mean signed error is -2.0%, and its largest is 0.22 eV. Its differences between related molecules are 17% off, and 5 of the 5 that are clearly not zero have the right sign. The other methods' mean errors are PBE0-D3(BJ) 11.1% on 14, r²SCAN-D4 15.0% on 14, B2GP-PLYP-D3(BJ) 5.4% on 14, CCSD(T) 1.2% on 14.", "On 16 measured thresholds of dissociative ionisation (of halomethanes, three hydrides and three carbonyls), ωB97M-V is off by a mean of 0.25 eV (2.1%), which passes the limit of 3% that was set beforehand, as do its trends. It had no case like this one, so this counts as unchecked.", "Vertical affinities and the other thresholds have no check of their own."], "check_of_the_search": "120 of these molecules, of up to 25 atoms, were drawn at random and calculated again from other starts, with twice the search. Of 63 main-group ones, 59 kept their ionisation energies and adiabatic affinity within 0.05 eV (about 0.5% of an ionisation energy), and in 1 a value changed by over 0.2 eV or only one search found the ion. Of 57 with a transition metal, 54 kept their ionisation energies and adiabatic affinity within 0.05 eV (about 0.5% of an ionisation energy), and in none a value changed by over 0.2 eV or only one search found the ion.", "check_in_a_second_code": "Psi4 1.11 repeated ωB97M-V's single points for 56 small molecules drawn at random, from its own first guess and with no search for the electronic state. Of 99 adiabatic ionisation energies and affinities, 88 agree within 0.02 eV (about 0.2% of an ionisation energy, or 1% of an affinity), and 9 differ by over 0.1 eV. In 8 of those Psi4's total energies are the higher, as they would be if it stopped in a higher state. The median difference is 0.3 meV. ", "doubts": ["Some of these results are doubtful; see the notes after them."], "ionisation": {"vertical_ionisation_energy": {"eV": {"ωB97M-V": 9.93, "PBE0-D3(BJ)": 9.54, "r²SCAN-D4": 9.16, "B2GP-PLYP-D3(BJ)": 9.53}, "agreement": "They agree on its sign, and span 0.77 eV (8% of ωB97M-V's).", "of_which_eV": {"spin–orbit": -0.02}}, "adiabatic_ionisation_energy": {"eV": {"ωB97M-V": 9.76, "PBE0-D3(BJ)": 9.4, "r²SCAN-D4": 9.08, "B2GP-PLYP-D3(BJ)": 9.43}, "agreement": "They agree on its sign, and span 0.68 eV (7% of ωB97M-V's).", "of_which_eV": {"zero-point": 0.0, "spin–orbit": -0.01}}, "the_ion's_relaxation_from_the_neutral's_structure_in_ωB97M-V_eV": -0.17, "the_orbital_that_is_emptied_in_ωB97M-V": {"percent_on": {"Rh 4d": 78, "O 2p": 20}, "rms_radius_Å": 1.3, "without_that_electron_it_is_a": "doublet"}}, "attachment": {"vertical_electron_affinity": {"eV": {"ωB97M-V": 0.86, "PBE0-D3(BJ)": 0.8, "r²SCAN-D4": 0.63, "B2GP-PLYP-D3(BJ)": 0.82}, "agreement": "They agree on its sign, and span 0.23 eV (27% of ωB97M-V's).", "of_which_eV": {"spin–orbit": 0.02}}, "adiabatic_electron_affinity": {"eV": {"ωB97M-V": 2.57, "PBE0-D3(BJ)": 2.44, "r²SCAN-D4": 2.2, "B2GP-PLYP-D3(BJ)": 2.48}, "agreement": "They agree on its sign, and span 0.37 eV (14% of ωB97M-V's).", "of_which_eV": {"zero-point": 0.1, "spin–orbit": 0.01}}, "anion's_vertical_detachment_energy": {"eV": {"ωB97M-V": 4.37, "PBE0-D3(BJ)": 4.0, "r²SCAN-D4": 3.66, "B2GP-PLYP-D3(BJ)": 4.18}, "agreement": "They agree on its sign, and span 0.71 eV (16% of ωB97M-V's).", "of_which_eV": {"spin–orbit": -0.02}}, "the_ion's_relaxation_from_the_neutral's_structure_in_ωB97M-V_eV": -1.6, "the_extra_electron's_orbital_in_the_relaxed_anion_in_ωB97M-V": {"percent_on": {"Rh 4d": 82, "O 2p": 15}, "rms_radius_Å": 1.3, "without_that_electron_it_is_a": "triplet"}}, "breaking": {"a_threshold_is": "The least energy that an electron has to bring, for two parts at rest in their lowest forms. An ion can appear later than that, since no barrier or rate of breaking is calculated, and attachment happens only at the molecule's resonances, which aren't calculated either. A negative threshold means that the step gives out energy. To break a bond into neutrals or an ion pair, an electron usually has to excite the molecule first, which can take several eV more than the energy given. Only the breaks that are listed were calculated, and another, such as one within a ligand or the loss of H2 or HX, may need less.", "breaks": [{"parts": [{"species": "Rh(O2CH)2", "name": "bis(formato)rhodium", "spins": {"Rh(O2CH)2": "doublet", "Rh(O2CH)2⁺": "singlet", "Rh(O2CH)2⁻": "singlet"}, "in_ωB97M-V_eV": {"adiabatic ionisation energy": 9.33, "adiabatic electron affinity": 2.01}}, {"species": "O2CH", "name": "the neutral radical of the formato ligand", "spins": {"O2CH": "doublet", "O2CH⁺": "singlet", "O2CH⁻": "singlet"}, "in_ωB97M-V_eV": {"adiabatic ionisation energy, to O2CH⁺ (rearranged)": 7.45, "adiabatic electron affinity": 3.5}, "notes": ["O2CH⁺ has 1 stretched or broken C–H bond (1.91 Å) and 1 new O–H contact at a bonding distance (0.99 Å).", "In the search's def2-SVP, the lowest form with the neutral's bonds is a triplet 4.2 eV higher, which may not be a minimum."]}], "thresholds": [{"bond dissociation energy at 0 K": "Rh(O2CH)3 → Rh(O2CH)2 + O2CH", "eV": {"ωB97M-V": 2.95, "PBE0-D3(BJ)": 2.84, "r²SCAN-D4": 3.08, "B2GP-PLYP-D3(BJ)": 3.14}, "agreement": "They agree on its sign, and span 0.30 eV (10% of ωB97M-V's).", "of_which_eV": {"zero-point": -0.22, "spin–orbit": -0.05}}, {"dissociative ionisation": "e⁻ + Rh(O2CH)3 → Rh(O2CH)2⁺ + O2CH + 2 e⁻", "eV": {"ωB97M-V": 12.28, "PBE0-D3(BJ)": 12.06, "r²SCAN-D4": 12.08, "B2GP-PLYP-D3(BJ)": 12.34}, "agreement": "They agree on its sign, and span 0.28 eV (2% of ωB97M-V's).", "of_which_eV": {"zero-point": -0.2, "spin–orbit": -0.01}, "dissociation_energy_of_Rh(O2CH)3⁺_into_these_in_ωB97M-V_eV": 2.51}, {"dissociative ionisation": "e⁻ + Rh(O2CH)3 → Rh(O2CH)2 + O2CH⁺ (rearranged) + 2 e⁻", "eV": {"ωB97M-V": 10.39, "PBE0-D3(BJ)": 10.49, "r²SCAN-D4": 10.89, "B2GP-PLYP-D3(BJ)": 10.5}, "agreement": "They agree on its sign, and span 0.50 eV (5% of ωB97M-V's).", "of_which_eV": {"zero-point": -0.12, "spin–orbit": -0.05}, "dissociation_energy_of_Rh(O2CH)3⁺_into_these_in_ωB97M-V_eV": 0.63}, {"dissociative attachment": "e⁻ + Rh(O2CH)3 → Rh(O2CH)2⁻ + O2CH", "eV": {"ωB97M-V": 0.94, "PBE0-D3(BJ)": 1.0, "r²SCAN-D4": 1.27, "B2GP-PLYP-D3(BJ)": 1.1}, "agreement": "They agree on its sign, and span 0.33 eV (35% of ωB97M-V's).", "of_which_eV": {"zero-point": -0.28, "spin–orbit": -0.01}, "dissociation_energy_of_Rh(O2CH)3⁻_into_these_in_ωB97M-V_eV": 3.5}, {"dissociative attachment": "e⁻ + Rh(O2CH)3 → Rh(O2CH)2 + O2CH⁻", "eV": {"ωB97M-V": -0.55, "PBE0-D3(BJ)": -0.5, "r²SCAN-D4": -0.12, "B2GP-PLYP-D3(BJ)": -0.47}, "agreement": "They agree on its sign, and span 0.43 eV (78% of ωB97M-V's).", "of_which_eV": {"zero-point": -0.16, "spin–orbit": -0.05}, "dissociation_energy_of_Rh(O2CH)3⁻_into_these_in_ωB97M-V_eV": 2.02}, {"ion pair": "e⁻ + Rh(O2CH)3 → Rh(O2CH)2⁻ + O2CH⁺ (rearranged) + e⁻", "eV": {"ωB97M-V": 8.38, "PBE0-D3(BJ)": 8.65, "r²SCAN-D4": 9.08, "B2GP-PLYP-D3(BJ)": 8.46}, "agreement": "They agree on its sign, and span 0.70 eV (8% of ωB97M-V's).", "of_which_eV": {"zero-point": -0.18, "spin–orbit": -0.01}}]}], "notes": ["In ωB97M-V the lowest dissociative ionisation here is e⁻ + Rh(O2CH)3 → Rh(O2CH)2 + O2CH⁺ (rearranged) + 2 e⁻, at 10.39 eV. It's the lowest in the other methods too.", "Of the thresholds given, the lowest whose ion keeps its own bonds is e⁻ + Rh(O2CH)3 → Rh(O2CH)2⁺ + O2CH + 2 e⁻, at 12.28 eV.", "In ωB97M-V the lowest dissociative attachment here is e⁻ + Rh(O2CH)3 → Rh(O2CH)2 + O2CH⁻, at -0.55 eV. It's the lowest in the other methods too."]}, "structures": [{"species": "Rh(O2CH)3", "spin": "singlet", "spins_relaxed": ["singlet", "triplet", "quintet"], "starts_relaxed": {"by the learned potential": 46, "by DFT": 3}, "in_ωB97X-D3(BJ)": {"parts": [{"part": "Rh", "count": 1, "Hirshfeld_charge_e": 0.6}, {"part": "O2CH", "count": 3, "distances_Å": {"Rh–O": [2.049, 2.049]}, "Hirshfeld_charge_e": -0.2}], "angles_degrees": {"O–Rh–O": [64, 88, 105, 165]}, "zero_point_energy_eV": 2.041, "atoms_Å": "Rh 0.000 0.000 0.000; O 0.425 -1.760 -0.959; C 0.055 -1.234 -2.051; O -0.344 -0.031 -2.020; H 0.080 -1.803 -2.996; O -0.192 1.970 0.531; C 0.987 2.178 0.115; O 1.625 1.194 -0.364; H 1.442 3.182 0.169; O 0.124 -0.453 1.995; C -1.042 -0.945 1.937; O -1.638 -0.920 0.819; H -1.524 -1.379 2.830"}}, {"species": "Rh(O2CH)3⁺", "spin": "doublet", "⟨S²⟩_in_ωB97M-V": 0.75, "spins_relaxed": ["doublet", "quartet"], "starts_relaxed": {"by the learned potential": 36, "by DFT": 3}, "in_ωB97X-D3(BJ)": {"parts": [{"part": "Rh", "count": 1, "Hirshfeld_charge_e": 0.86, "Hirshfeld_spin": 0.82}, {"part": "O2CH", "count": 3, "distances_Å": {"Rh–O": [1.999, 1.999]}, "Hirshfeld_charge_e": 0.05, "Hirshfeld_spin": 0.06}], "angles_degrees": {"O–Rh–O": [65, 85, 86, 105, 167]}, "zero_point_energy_eV": 2.038, "atoms_Å": "Rh 0.000 0.000 0.000; O -0.204 0.008 -1.989; C 0.140 -1.218 -2.038; O 0.400 -1.738 -0.903; H 0.208 -1.782 -2.981; O 1.611 1.140 -0.319; C 1.005 2.148 0.173; O -0.185 1.909 0.563; H 1.471 3.143 0.255; O -1.632 -0.918 0.699; C -1.131 -0.935 1.871; O 0.027 -0.407 1.957; H -1.653 -1.370 2.738"}}, {"species": "Rh(O2CH)3⁻", "spin": "doublet", "⟨S²⟩_in_ωB97M-V": 0.75, "spins_relaxed": ["doublet", "quartet"], "starts_relaxed": {"by the learned potential": 56, "by DFT": 6}, "in_ωB97X-D3(BJ)": {"parts": [{"part": "Rh", "count": 1, "Hirshfeld_charge_e": 0.49, "Hirshfeld_spin": 0.91}, {"part": "O2CH", "count": 2, "distances_Å": {"Rh–O": [2.033, 2.734]}, "Hirshfeld_charge_e": -0.52, "Hirshfeld_spin": 0.04}, {"part": "O2CH", "count": 1, "distances_Å": {"Rh–O": [2.152, 2.152]}, "Hirshfeld_charge_e": -0.44, "Hirshfeld_spin": 0.01}], "angles_degrees": {"O–Rh–O": [54, 61, 88, 93, 94, 95, 105, 106, 123, 137, 167]}, "zero_point_energy_eV": 1.936, "atoms_Å": "Rh 0.000 0.000 0.000; O -0.413 -1.919 -0.529; C -0.110 -2.016 -1.770; O 0.327 -1.105 -2.479; H -0.277 -3.033 -2.201; O 1.803 -0.662 0.665; C 1.664 -0.860 1.923; O 0.633 -0.666 2.573; H 2.585 -1.238 2.430; O -0.003 2.121 0.361; C -1.171 2.171 -0.113; O -1.752 1.131 -0.530; H -1.699 3.148 -0.163"}}], "notes_on_the_results": {"doubts": ["ωB97M-V lies 0.40 eV outside the other functionals' range for the vertical ionisation energy (and over 0.3 eV for the adiabatic ionisation energy), so the main value is unsure. In smaller compounds of transition metals where it did so, CCSD(T) usually lay towards the others.", "The methods disagree on the spin of Rh(O2CH)2⁺: the triplet is lower in PBE0-D3(BJ) and r²SCAN-D4, by up to 0.16 eV. The relaxed Rh(O2CH)2⁺ is taken as the singlet in every method."]}, "run_times": ["search over shapes, conformers and spins, with the learned potential OrbMol-v2, 2 runs (9 to 13 atoms): 32 to 72 s each on 4 vCPUs (AMD EPYC).", "ωB97X-D3(BJ) relaxations of a neutral species, with its vibrations, and its single points in four functionals and with spin–orbit coupling, and its ions at that structure, its Hartree–Fock orbitals and its dipole in small fields, in PySCF, 2 runs (9 to 13 atoms): 1,352 to 2,468 s each on 8 vCPUs (Intel Xeon).", "search over the ions' shapes, conformers and spins, with the learned potential OrbMol-v2, 3 runs (4 to 13 atoms): 30 to 115 s each on 4 vCPUs (AMD EPYC).", "ωB97X-D3(BJ) relaxations of a cation, with its vibrations, and its single points in four functionals and with spin–orbit coupling, in PySCF, 2 runs (9 to 13 atoms): 1,255 to 1,793 s each on 8 vCPUs (AMD EPYC).", "ωB97X-D3(BJ) relaxations of an anion, with its vibrations, and its single points in four functionals and with spin–orbit coupling, in PySCF, 2 runs (9 to 13 atoms): 1,186 to 2,680 s each on 8 vCPUs (AMD EPYC, Intel Xeon).", "ωB97X-D3(BJ) relaxations of a neutral species, with its vibrations, and its single points in four functionals and with spin–orbit coupling, and its ions at that structure, its Hartree–Fock orbitals and its dipole in small fields, in PySCF (4 atoms): 156 s on 4 vCPUs (AMD EPYC).", "ωB97X-D3(BJ) relaxations of a cation, with its vibrations, and its single points in four functionals and with spin–orbit coupling, in PySCF (4 atoms): 100 s on 4 vCPUs (AMD EPYC).", "ωB97X-D3(BJ) relaxations of an anion, with its vibrations, and its single points in four functionals and with spin–orbit coupling, in PySCF (4 atoms): 104 s on 4 vCPUs (AMD EPYC)."]}